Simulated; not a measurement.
{"material": "amorphous SiO₂/largely crystalline HfO₂ with an oxide layer of 75% Ti and 25% Ge", "family": "dipole layers between amorphous silica and largely crystalline hafnia", "design": {"dopant": "Ti", "codopant": "Ge", "share": 25}, "added_cations_1e14_per_cm2": {"Ge": 1.81, "Ti": 5.44}, "method": "Learned potentials made this structure. NEP89 quenched the two films, and PET-MAD relaxed them, and then, with every mass set to 25 u, melted the middle of the stack at 5000 K, held it at 3200 K for 4.5 ps, cooled it to 1400 K in 9 ps and then to 100 K, and relaxed it. r²SCAN at 500 eV (PAW, Γ point, dipole correction) then relaxed it for up to 12 steps, towards 0.12 eV/Å. Atoms tagged 0 stayed where the potentials put them, and those tagged 2 moved as one body. The undoped stacks' and crystalline oxides' values were calculated beforehand in the DFT code, with the same PAW files. A threshold shift is the vacuum step of a blank, which is the same stack with a layer of HfO₂, less this stack's.", "check_against_measurements": "This method missed its check: for six elements, differences between mean shifts were 0.32 V off, where 0.25 was allowed and predicting no change gives 0.44. That supports a large change's direction, and not its size. The other quantities are unchecked. No measured shift was compared for Ge. Measured with Ti alone, in other stacks: about +0.25 V for 1 nm of its oxide (Maeng et al., Applied Physics Letters 96, 082905, 2010).", "limits": "There is no silicon channel, gate metal or fixed charge, and the layer was put at the interface by hand. The potentials have no explicit long-range electrostatics. PET-MAD's energies favour large dipoles more than r²SCAN's do, so it probably exaggerates differences between layers. The slab's free faces can set its gap. The melt's height is fixed by an assumed volume for each oxide, which the added thickness mostly repeats.", "note": "This is one small glass. Its step scatters from glass to glass by 0.6 to 1.2 V, depending on the layer, so only the mean of many is a prediction. A state's shares are as the DFT code divides it among the atoms, and another division would give other shares.", "zero_of_the_shifts": "The blank only adds HfO₂ to HfO₂, which should shift nothing, yet its vacuum step lies 0.26 ± 0.05 V from that of the stack with no layer, for an unknown cause. So the zero of these shifts is unsure by about that much, and those from the blank were mostly more negative than the measured ones. This layer's mean shift is negative from the blank and positive from the stack with no layer, so the calculation doesn't show which way it moves a threshold.", "threshold_shift_of_all_cells_V": {"mean": -0.078, "standard_error": 0.054, "cells": 124, "mean_from_the_stack_with_no_layer": 0.187}, "r2SCAN": {"vacuum_step_hafnia_less_silica_eV": -1.391, "slab_gap_eV": 2.991, "highest_filled_state_shares": {"Si": 0.0, "O": 0.94, "Hf": 0.03, "Ti": 0.03, "Ge": 0.0}, "lowest_empty_state_shares": {"Si": 0.0, "O": 0.19, "Hf": 0.02, "Ti": 0.78, "Ge": 0.0}, "threshold_shift_V": 0.124, "largest_force_left_eV_per_angstrom": 0.207, "dopants": {"Ge": {"effective_coordination_number": 3.99, "oxygen_bond_angstrom": 1.74, "share_of_its_oxygens_on_Si": 0.62, "share_of_its_oxygens_on_Hf": 0.0}, "Ti": {"effective_coordination_number": 4.2, "oxygen_bond_angstrom": 1.851, "share_of_its_oxygens_on_Si": 0.26, "share_of_its_oxygens_on_Hf": 0.52}}, "Si_O_Si_bridges": 42, "oxygens_on_one_Si": 12, "O_O_bonds": 0}, "structure_from_the_learned_potentials": {"cell_angstrom": [10.5, 10.5, 29.0], "elements": "Si O Si O O O O O O Si O O Si O O O Si O O O Si O O O Si O O O O O Si O Si Si Si Si Si Si O O O O O Si Si O O O Si O O Si O Si Si O O Si O Si O O O O Si O O O O O Si O O O O Hf O O O O Hf O O Hf O Hf Hf O O O O O Hf O Hf O Hf O Hf Hf Hf O Hf O Hf O Hf O Hf O O Hf O O Hf O Hf O O O O O O Hf Hf Hf Hf O O O O Hf O O O O O O O O O Hf O O O O O O O O O Ti O O Ge Ti Ti Ti Ti O Ti Ge O O O O O O", "tags": "110101100111101110000000111110101111000111001001001010011001101110010001122221121222121211112112111212122211222112112211121112211222222211112212111111111111111111111111", "positions_angstrom": [[9.417, 0.592, 10.588], [8.74, 0.011, 11.931], [9.562, 9.841, 6.492], [0.791, 7.145, 13.793], [8.583, 8.67, 5.884], [0.159, 1.384, 11.134], [2.451, 1.828, 11.915], [3.155, 3.699, 8.047], [9.185, 4.072, 5.787], [5.316, 3.729, 14.461], [2.634, 10.248, 10.28], [10.263, 8.245, 11.799], [7.367, 7.897, 9.732], [2.905, 9.26, 7.779], [3.957, 8.102, 9.877], [6.495, 3.146, 10.383], [2.647, 8.893, 9.362], [1.441, 1.63, 7.482], [7.373, 2.01, 5.966], [2.531, 6.176, 7.497], [7.741, 3.559, 6.418], [5.068, 5.57, 7.776], [2.299, 7.861, 5.556], [6.284, 1.317, 8.238], [2.687, 0.209, 11.831], [1.41, 3.151, 9.81], [9.938, 9.855, 9.698], [5.906, 3.572, 12.948], [6.69, 9.612, 18.08], [8.574, 0.166, 7.508], [7.399, 8.448, 14.387], [7.752, 3.458, 8.073], [4.651, 6.799, 10.549], [7.19, 2.38, 9.138], [6.846, 2.75, 11.937], [7.169, 10.175, 11.873], [7.122, 0.737, 6.981], [2.515, 6.272, 5.879], [0.587, 4.054, 7.502], [4.139, 0.144, 12.584], [6.794, 9.249, 13.113], [3.772, 5.565, 9.914], [2.121, 0.061, 5.578], [1.067, 1.28, 5.913], [9.904, 7.192, 12.951], [4.037, 5.784, 5.402], [10.129, 0.573, 5.579], [1.254, 8.041, 9.613], [3.575, 5.255, 8.331], [0.416, 9.106, 7.003], [8.387, 3.101, 12.339], [7.108, 8.424, 6.582], [9.399, 5.811, 12.284], [5.492, 5.781, 6.216], [1.964, 9.177, 6.453], [6.968, 9.306, 10.493], [6.254, 6.812, 10.213], [1.657, 3.068, 8.219], [7.347, 8.009, 8.142], [1.16, 2.599, 11.307], [8.935, 7.437, 9.884], [6.373, 9.893, 6.423], [4.067, 2.664, 14.536], [4.57, 5.159, 14.584], [10.256, 8.347, 10.199], [0.985, 2.749, 5.204], [1.237, 5.369, 5.331], [8.436, 1.569, 9.78], [6.233, 7.219, 5.95], [6.572, 4.59, 5.89], [0.334, 4.105, 5.902], [8.79, 7.739, 13.992], [6.483, 3.548, 15.579], [2.37, 8.096, 21.975], [0.607, 3.163, 23.79], [4.119, 6.982, 22.262], [5.864, 5.576, 21.776], [9.461, 1.223, 18.328], [4.128, 1.449, 20.096], [7.623, 0.356, 23.727], [6.017, 0.173, 19.685], [4.115, 3.167, 23.789], [0.613, 0.354, 23.733], [4.113, 1.732, 22.264], [7.582, 1.336, 20.147], [0.619, 6.98, 22.268], [9.087, 5.095, 19.722], [7.611, 3.166, 23.786], [7.407, 4.08, 19.31], [9.511, 4.535, 14.703], [9.414, 6.807, 18.824], [0.702, 9.376, 15.646], [9.361, 4.315, 23.363], [3.302, 7.904, 14.586], [5.694, 5.394, 19.594], [2.357, 0.319, 21.778], [9.261, 10.358, 19.795], [7.998, 6.462, 16.737], [7.114, 3.078, 17.397], [2.361, 4.314, 23.364], [2.322, 0.037, 19.679], [5.863, 2.847, 21.968], [0.663, 7.78, 18.324], [4.111, 5.606, 23.73], [0.609, 1.729, 22.261], [4.125, 8.415, 23.79], [7.656, 7.788, 18.374], [0.959, 6.818, 20.127], [5.864, 4.316, 23.358], [7.618, 8.415, 23.788], [5.869, 8.099, 21.967], [4.052, 8.061, 18.207], [4.023, 4.15, 20.02], [9.362, 5.575, 21.783], [2.332, 5.372, 19.647], [0.402, 4.206, 19.727], [9.372, 9.568, 23.359], [9.372, 8.097, 21.975], [4.069, 6.701, 20.096], [0.6, 9.437, 19.843], [4.156, 9.463, 19.623], [0.624, 8.412, 23.796], [4.653, 9.332, 16.693], [3.975, 2.786, 18.54], [0.548, 2.667, 18.36], [7.614, 1.731, 22.257], [5.872, 9.564, 23.359], [7.415, 6.531, 20.11], [2.16, 9.302, 17.864], [5.866, 0.323, 21.776], [7.61, 5.608, 23.735], [7.619, 6.982, 22.263], [4.116, 0.356, 23.732], [2.36, 2.843, 21.978], [9.367, 0.322, 21.772], [2.355, 5.571, 21.78], [0.344, 1.313, 16.375], [5.655, 1.485, 17.878], [2.506, 6.754, 18.093], [2.272, 3.837, 18.118], [0.613, 5.604, 23.74], [2.37, 9.565, 23.364], [7.702, 9.182, 20.112], [9.361, 2.85, 21.97], [7.662, 9.415, 15.676], [7.831, 1.317, 16.479], [2.856, 0.29, 15.038], [6.215, 7.384, 14.661], [5.752, 6.956, 18.182], [1.746, 9.74, 12.737], [9.385, 9.208, 17.86], [9.262, 0.259, 16.689], [6.498, 1.153, 11.974], [0.296, 6.548, 16.689], [4.208, 0.972, 14.121], [4.644, 6.84, 13.967], [9.433, 5.508, 16.306], [6.075, 10.404, 16.464], [1.809, 0.135, 16.456], [5.372, 4.092, 17.905], [1.707, 8.649, 14.205], [9.567, 4.223, 12.996], [2.384, 1.318, 18.006], [9.332, 3.98, 17.583], [4.52, 6.805, 12.158], [5.721, 0.622, 14.836], [0.816, 1.571, 20.081], [0.618, 3.68, 12.368]]}, "structure_after_r2SCAN": {"cell_angstrom": [10.5, 10.5, 29.0], "elements": "Si O Si O O O O O O Si O O Si O O O Si O O O Si O O O Si O O O O O Si O Si Si Si Si Si Si O O O O O Si Si O O O Si O O Si O Si Si O O Si O Si O O O O Si O O O O O Si O O O O Hf O O O O Hf O O Hf O Hf Hf O O O O O Hf O Hf O Hf O Hf Hf Hf O Hf O Hf O Hf O Hf O O Hf O O Hf O Hf O O O O O O Hf Hf Hf Hf O O O O Hf O O O O O O O O O Hf O O O O O O O O O Ti O O Ge Ti Ti Ti Ti O Ti Ge O O O O O O", "tags": "110101100111101110000000111110101111000111001001001010011001101110010001122221121222121211112112111212122211222112112211121112211222222211112212111111111111111111111111", "positions_angstrom": [[9.454, 0.513, 10.525], [8.836, -0.018, 11.916], [9.562, 9.841, 6.492], [0.876, 6.67, 13.484], [8.583, 8.67, 5.884], [0.281, 1.239, 10.941], [2.496, 1.712, 11.919], [3.155, 3.699, 8.047], [9.185, 4.072, 5.787], [5.353, 3.42, 14.523], [2.775, 10.162, 10.314], [10.196, 8.058, 11.769], [7.435, 7.767, 9.708], [2.905, 9.26, 7.779], [4.024, 8.008, 9.828], [6.491, 3.016, 10.419], [2.715, 8.844, 9.363], [1.441, 1.63, 7.482], [7.373, 2.01, 5.966], [2.531, 6.176, 7.497], [7.741, 3.559, 6.418], [5.068, 5.57, 7.776], [2.299, 7.861, 5.556], [6.284, 1.317, 8.238], [2.742, 0.096, 11.876], [1.451, 3.147, 9.82], [9.885, 9.718, 9.667], [5.923, 3.329, 12.999], [6.681, 8.761, 18.124], [8.574, 0.166, 7.508], [7.521, 8.141, 14.374], [7.752, 3.458, 8.073], [4.712, 6.7, 10.501], [7.216, 2.35, 9.137], [6.838, 2.534, 11.948], [7.296, 10.022, 11.909], [7.122, 0.737, 6.981], [2.515, 6.272, 5.879], [0.587, 4.054, 7.502], [4.137, -0.036, 12.724], [7.029, 9.098, 13.171], [3.776, 5.494, 9.915], [2.121, 0.061, 5.578], [1.067, 1.28, 5.913], [9.907, 6.882, 12.831], [4.037, 5.784, 5.402], [10.129, 0.573, 5.579], [1.311, 8.007, 9.64], [3.575, 5.255, 8.331], [0.416, 9.106, 7.003], [8.389, 2.84, 12.318], [7.108, 8.424, 6.582], [9.297, 5.543, 12.172], [5.492, 5.781, 6.216], [1.964, 9.177, 6.453], [7.086, 9.13, 10.554], [6.309, 6.682, 10.16], [1.657, 3.068, 8.219], [7.347, 8.009, 8.142], [1.218, 2.476, 11.272], [9.001, 7.272, 9.777], [6.373, 9.893, 6.423], [4.164, 2.309, 14.645], [4.622, 4.866, 14.644], [10.274, 8.228, 10.164], [0.985, 2.749, 5.204], [1.237, 5.369, 5.331], [8.47, 1.52, 9.748], [6.233, 7.219, 5.95], [6.572, 4.59, 5.89], [0.334, 4.105, 5.902], [8.904, 7.421, 13.977], [6.519, 3.18, 15.624], [2.287, 7.017, 22.129], [0.524, 2.084, 23.944], [4.036, 5.904, 22.416], [5.782, 4.497, 21.93], [9.324, 0.455, 18.56], [4.05, 0.418, 20.278], [7.54, -0.723, 23.881], [5.939, -0.794, 19.815], [4.032, 2.088, 23.942], [0.531, -0.725, 23.887], [4.03, 0.653, 22.417], [7.484, 0.333, 20.32], [0.536, 5.901, 22.422], [9.056, 4.219, 19.792], [7.528, 2.087, 23.94], [7.381, 3.16, 19.461], [9.429, 4.239, 14.654], [9.288, 5.872, 18.716], [0.896, 8.665, 15.458], [9.279, 3.236, 23.517], [3.362, 7.612, 14.42], [5.648, 4.412, 19.763], [2.275, -0.76, 21.932], [9.199, 9.446, 19.909], [7.868, 6.11, 16.62], [7.171, 2.523, 17.373], [2.278, 3.236, 23.517], [2.282, -1.008, 19.835], [5.78, 1.768, 22.122], [0.574, 6.86, 18.462], [4.029, 4.528, 23.883], [0.526, 0.65, 22.415], [4.043, 7.336, 23.944], [7.549, 6.923, 18.489], [0.704, 5.674, 20.253], [5.781, 3.238, 23.511], [7.536, 7.336, 23.942], [5.787, 7.02, 22.12], [3.951, 7.06, 18.317], [3.992, 3.153, 20.208], [9.279, 4.496, 21.936], [2.252, 4.362, 19.796], [0.244, 3.137, 19.737], [9.289, 8.489, 23.513], [9.29, 7.018, 22.128], [3.97, 5.686, 20.228], [0.538, 8.406, 19.994], [4.098, 8.429, 19.735], [0.541, 7.333, 23.949], [4.512, 8.422, 16.836], [3.953, 1.81, 18.727], [0.6, 1.543, 18.549], [7.532, 0.652, 22.411], [5.789, 8.486, 23.512], [7.386, 5.585, 20.259], [2.074, 8.342, 17.954], [5.784, -0.756, 21.93], [7.527, 4.529, 23.889], [7.536, 5.904, 22.416], [4.033, -0.723, 23.885], [2.277, 1.764, 22.132], [9.285, -0.757, 21.926], [2.272, 4.492, 21.934], [0.293, 0.37, 16.642], [5.43, 0.445, 18.034], [2.374, 5.783, 18.287], [2.254, 2.857, 18.308], [0.53, 4.525, 23.894], [2.288, 8.486, 23.517], [7.632, 8.241, 20.198], [9.278, 1.771, 22.124], [7.74, 8.959, 15.76], [7.756, 0.742, 16.695], [2.883, 0.007, 15.333], [6.281, 7.119, 14.533], [5.689, 6.017, 18.346], [1.756, 9.586, 12.687], [9.341, 8.435, 17.993], [9.079, -0.474, 16.874], [6.502, 0.937, 11.979], [0.235, 6.028, 16.648], [4.221, 0.6, 14.338], [4.71, 6.517, 13.906], [9.275, 5.066, 16.333], [5.85, 9.617, 16.668], [1.845, -0.754, 16.545], [5.314, 3.17, 18.064], [1.751, 8.202, 13.912], [9.536, 3.988, 12.951], [2.345, 0.344, 18.233], [8.97, 3.495, 17.476], [4.605, 6.615, 12.111], [5.643, 0.007, 15.085], [0.745, 0.484, 20.251], [0.606, 3.474, 12.376]]}, "run_times": ["melt and quench of 2 cells with the learned potential PET-MAD, 64 runs (168 atoms): 2,078 to 5,121 s each on 4 vCPUs (AMD EPYC, Intel Xeon).", "r²SCAN relaxation, 128 runs (168 atoms): 101 to 669 s each on 16 vCPUs (AMD EPYC, Intel Xeon).", "HSE06 single point, 4 runs (168 atoms): 376 to 597 s each on 16 vCPUs (AMD EPYC)."]}